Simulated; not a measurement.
{"formula": "Na2SO3", "space_group": "P-3", "property": "relaxed structure and ground state", "method": {"name": "rVV10", "program": "VASP 6.6.1", "in_general": "The crystal is relaxed with density functional theory in VASP, a plane-wave PAW code, using rVV10, a nonlocal van der Waals functional, with spin. DFT starts from a learned potential's guess (PET-MAD or PET-OMat) where that lies near the starting structure, and from the starting structure too where the guess goes far. A few collinear magnetic orders are tried wherever a moment survives, and the relaxation keeps the starting symmetry unless such an order lowers it. All this is at 0 K, for perfectly ordered crystals, without zero-point energy, spin–orbit coupling or a Hubbard U. VASP gives the energies, forces and stresses, and our own optimiser moves the atoms and the cell, with the stress corrected for the finite cutoff."}, "structure": {"cell": {"a": 5.479, "c": 6.089}, "sites": [["Na", "1a", 0, 0, 0], ["Na", "1b", 0, 0, 0.5], ["Na", "2d", "1/3", "2/3", 0.158], ["S", "2d", "1/3", "2/3", 0.6612], ["O", "6g", 0.1147, 0.3795, 0.7654]], "relaxed_in": "rVV10", "starting_structure": "a calculated one from the Materials Project", "before_relaxation": {"space_group": "P-3", "cell": {"a": 5.523, "c": 6.199}, "sites": [["Na", "1a", 0, 0, 0], ["Na", "1b", 0, 0, 0.5], ["Na", "2d", "1/3", "2/3", 0.1659], ["S", "2d", "1/3", "2/3", 0.6649], ["O", "6g", 0.1208, 0.3823, 0.7652]]}}, "values": {"volume_Å3_per_atom": 13.19, "density_g_per_cm3": 2.64, "formation_energy_eV_per_atom": -1.775, "band_gap_eV": 4.76, "least_direct_gap_eV": 5.05, "magnetic_order": "none"}, "notes_on_the_results": {"notes": ["Relaxed Na₂SO₃: space group P-3, 12 atoms in the primitive cell, 13.19 Å³ per atom, 2.64 g/cm³", "Neighbours: Na1 has 6 O at 2.34 Å [NaO₆ octahedron, angles 86 to 94°]. Na2 has 6 O at 2.45 Å [NaO₆ octahedron, angles 81 to 99°]. Na3 has 6 O (3 at 2.38 and 3 at 2.78 Å) and 2 S at 3.02 and 3.06 Å [3 more O at 3.19 Å]. S has 3 O at 1.56 Å and 2 Na at 3.02 and 3.06 Å. O has 1 S at 1.56 Å and 4 Na (3 at 2.34 to 2.45 and 1 at 2.78 Å). The shortest Na–Na distance is 3.04 Å.", "Formation energy: −1.775 eV per atom, from bcc Na (space group Im-3m), orthorhombic S₈ (space group Fddd) and O₂ molecules.", "Magnetism: no moments survive from a start with parallel spins.", "Band gap (rVV10): 4.76 eV, indirect, from A to a point near k = (0.33, 0.33, 0.13). The least direct gap is 5.05 eV, at a point near k = (0.29, 0.29, 0.19). Here k is in the reciprocal axes of the conventional cell."]}, "run_times": {"this_calculation": ["VASP, rVV10 single point, 2 runs (12 atoms): 30 s (36 k-points, spin-polarised, light settings) and 41 s (150 k-points) on 16 vCPUs.", "The learned potential PET-OMat, finite-difference Hessian to precondition DFT's relaxation (12 atoms): 10 s on 4 vCPUs (AMD EPYC).", "VASP, rVV10 relaxation (12 atoms, 36 k-points, 3 steps): 59 s on 16 vCPUs (AMD EPYC).", "VASP, rVV10 single point with band energies, 3 runs (12 atoms, 72 k-points): from 40 s (bands at 15 k-points) to 78 s (bands at 144 k-points) on 16 vCPUs, summing to 2.8 min.", "Together these used 80 vCPU-minutes."]}}